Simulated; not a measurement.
{"formula": "Nb7Co6", "space_group": "R-3m", "property": "vacancy", "of": {"defect": "Co vacancy", "charge": 0}, "method": {"name": "r²SCAN supercell, relaxed in a fixed cell", "program": "dft", "known_error": "In 25 pure metals the vacancy's energy was 0.3 eV from the measured one on average and up to 1.1 eV off; no alloy or metallic compound was checked, and of magnetic compounds only two oxides, whose O vacancies were 0.3 and 0.9 eV too high."}, "notes": ["It is in an antiferromagnetic supercell of 52 atoms that repeats every 9.8 Å.", "In the compound the chemical potential of Co is at most its element's, and wherever it is lower, the vacancy costs less by as much.", "The remaining notes are on the crystal's structure and ground state.", "r²SCAN puts the magnetic metals Cr, Fe and Co too low in energy beside many of their compounds, so one that has been made can seem unstable, most of all where that element is among its competing phases.", "r²SCAN can give a metal moments that are too large, or that the real one lacks, and can choose the wrong order."], "caution": "The crystal's structure or ground state is in some doubt; see the notes after the results.", "values": {"formation_energy_with_its_atom_put_in_its_element_eV": 2.06, "the_same_with_no_atom_moved_eV": 2.26, "element_as": "ferromagnetic fcc Co (space group Fm-3m, lower in r²SCAN than its usual form)", "change_of_net_moment_muB": 0.5}, "structure": {"cell": {"a": 4.969, "c": 26.214}, "sites": [["Nb", "3a", 0, 0, 0], ["Nb", "6c", 0, 0, 0.1654], ["Nb", "6c", 0, 0, 0.3464], ["Nb", "6c", 0, 0, 0.4505], ["Co", "18h", 0.1626, 0.8374, 0.7452]], "relaxed_in": "r²SCAN", "starting_structure": "a calculated one from the Materials Project"}, "ground_state": {"method": "r²SCAN", "program": "dft", "energy_above_hull_meV_per_atom": 41, "magnetic_order": "antiferromagnetic"}, "notes_on_the_results": {"notes": ["A magnetic order or a slight distortion makes its Co atoms unlike, and this is the cheapest that was calculated.", "Relaxing moves the nearest atoms: 4 Co by 0.01 Å inwards on average; 6 Nb by between 0.25 Å inwards and 0.04 Å outwards.", "A learned potential (PET-OMat) gave DFT its first guesses, and found no other low minimum by pushing the atoms around this vacancy. Also relaxed: another Co, 0.17 eV higher (its largest move is Nb's 0.30 Å).", "The remaining notes are on the crystal's structure and ground state.", "In its magnetic order, a distortion strains the crystal by up to 1.7% and shifts atoms by up to 0.01 Å, which is averaged out in the structure that is given."]}, "run_times": {"this_property": ["The learned potential PET-OMat, relaxations of a supercell with a vacancy (51 atoms, 2 defect positions): 21 s on 16 vCPUs (AMD EPYC).", "r²SCAN relaxation in a fixed cell, 3 runs (3×3×3 k-mesh, spin-polarised): from 13 min (51 atoms, 5 steps) to 26 min (51 atoms, 6 steps) on 16 vCPUs (AMD EPYC), summing to 61 min.", "r²SCAN single point, 4 runs (spin-polarised): from 4.0 min (51 atoms, 3×3×3 k-mesh) to 2.1 h (51 atoms, 192 k-points) on 16 vCPUs (AMD EPYC), summing to 2.3 h.", "r²SCAN single point (13 atoms, 108 k-points, spin-polarised): 2.9 min on 4 vCPUs (AMD EPYC).", "Together these used 54 vCPU-hours.", "Its runs, timed or not, include those on the perfect crystal, but not any shared ones behind its element's energy."]}}